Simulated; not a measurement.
{"formula": "HfTi2C3", "space_group": "Immm", "property": "band gap", "method": {"name": "HSE06, without phonons or spin–orbit coupling", "program": "dft", "known_error": "In our tests HSE06 closed several narrow gaps, of up to 0.3 eV, and an optical one of 0.75 eV. A zero can also be false where the real crystal has a lower symmetry."}, "structure": {"cell": {"a": 3.142, "b": 4.451, "c": 9.411}, "sites": [["Hf", "2a", 0, 0, 0], ["Ti", "4i", 0, 0, 0.3326], ["C", "2d", 0.5, 0, 0.5], ["C", "4j", 0.5, 0, 0.173]], "relaxed_in": "r²SCAN", "starting_structure": "a calculated one from the Alexandria database"}, "values": {"band_gap_eV": 0.0}, "ground_state": {"method": "r²SCAN", "program": "dft", "energy_above_hull_meV_per_atom": 49, "band_gap_eV": 0.0, "band_gap_with_spin_orbit_eV": 0.0, "magnetic_order": "none"}, "run_times": {"this_property": ["HSE06 single point with band energies (6 atoms, 243 k-points, bands at 7 k-points): 73 s on 16 vCPUs (AMD EPYC)."]}}